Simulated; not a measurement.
{"formula": "GdBi2O4I", "space_group": "P4/mmm", "property": "orbital make-up of the electronic states", "method": {"name": "r²SCAN, with Löwdin's projections of the states", "program": "our DFT code", "known_error": "In our tests on 61 crystals, our DFT code and VASP agreed within 0.05 eV on a centre and 1 point on a share nine times in ten, but another choice of orbitals often changes a share by 10 to 60% of itself, and typically moves a centre by 0.1 eV, or by 0.3 for an early metal's d and 0.7 for a metal's p."}, "notes": ["Our DFT code projects the states on free atoms' orbitals, made orthogonal by Löwdin's method, and our own script averages over energy, so counts and shares are approximate.", "A shell's centre is the mean energy of the middle 80% of its filled states, over all its element's atoms, and its marks are the means around their 10% and 90% points. Its count includes its share of the bonds, so a formally empty shell has one too.", "What a shell has below the lowest energy that is counted, as in the 2s bands of N, O and F, is left out, so its count can be short.", "r²SCAN puts Gd's filled 4f states about 3 eV too high, and its empty ones too low.", "Energies are from the valence-band top, and states are counted down to −12 eV, or −17 for Bi 6s. A shell may have gaps between its marks, so its centre is a mean and needn't be a level. Weight in a distant band can pull a mark far out, and the centre too.", "The shares of the highest filled and the lowest empty state are means over any states that are degenerate with them. Those within 0.3 eV can differ, since a flatter band nearby can outweigh that state.", "The rest of the states lies in shells that aren't named, such as most elements' outer s, or in no orbital, as between the atoms. Most metals' empty p shells aren't projected on, so their neighbours' counts and shares take in part of that weight.", "The d shell of Gd is wide enough to take in part of the neighbours' states, so its weight in the filled states can be too high.", "These states are calculated without spin–orbit coupling, which would split Bi 6p, Gd 4f and I 5p.", "The remaining notes are on the crystal's structure and ground state.", "The gap in r²SCAN is typically 20 to 30% too narrow, by our tests.", "With spin–orbit coupling a gap in r²SCAN is usually too narrow, so it needn't be nearer the real one than the gap without.", "r²SCAN can choose the wrong magnetic order, or give one to a crystal that really has none."], "values": {"filled_shells": {"Gd 5d": {"electrons_per_atom": 1.1, "centre_eV": -3.23, "lower_mark_eV": -5.1, "upper_mark_eV": -1.5}, "Gd 4f": {"electrons_per_atom": 7.1, "centre_eV": -2.81, "lower_mark_eV": -3.1, "upper_mark_eV": -2.2}, "Bi 6s": {"electrons_per_atom": 1.7, "centre_eV": -8.65, "lower_mark_eV": -10.4, "upper_mark_eV": -1.6}, "Bi 6p": {"electrons_per_atom": 1.5, "centre_eV": -3.69, "lower_mark_eV": -5.1, "upper_mark_eV": -1.6}, "O 2p": {"electrons_per_atom": 5.0, "centre_eV": -2.64, "lower_mark_eV": -5.0, "upper_mark_eV": -1.1}, "I 5p": {"electrons_per_atom": 5.5, "centre_eV": -1.43, "lower_mark_eV": -3.4, "upper_mark_eV": -0.3}}, "shares_within_0.3_eV_of_the_valence_band_top_percent": {"I 5p": 75, "O 2p": 17, "Bi 6s": 5, "Bi 6p": 1, "the rest": 1}, "shares_within_0.3_eV_of_the_conduction_band_bottom_percent": {"Bi 6p": 74, "I 5p": 3, "O 2p": 3, "Gd 5d": 2, "Bi 6s": 2, "the rest": 15}, "shares_of_the_highest_filled_state_percent": {"I 5p": 99, "O 2p": 1, "the rest": 1}, "shares_of_the_lowest_empty_state_percent": {"Bi 6p": 78, "Gd 5d": 3, "O 2p": 2, "Bi 6s": 2, "the rest": 17}}, "structure": {"cell": {"a": 3.936, "c": 9.703}, "sites": [["Gd", "1a", 0, 0, 0], ["Bi", "2h", 0.5, 0.5, 0.256], ["O", "4i", 0, 0.5, 0.1448], ["I", "1b", 0, 0, 0.5]], "relaxed_in": "r²SCAN", "starting_structure": "a measured one from the Crystallography Open Database"}, "ground_state": {"method": "r²SCAN", "program": "our DFT code", "energy_above_hull_meV_per_atom": 0, "magnetic_order": "antiferromagnetic"}, "run_times": {"this_property": ["Our DFT code, r²SCAN single point with density of states (16 atoms, 75 k-points, 600-point k-mesh for the density of states, spin-polarised): 49 s on 16 vCPUs (AMD EPYC)."]}}